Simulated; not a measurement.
{"reaction": "Ru(dmap)3 → Ru(dmap)2 + dmap", "what": "Loss of dmap from tris(1-dimethylamino-2-propoxo)ruthenium as a radical, in the gas", "ligands": {"dmap": "1-dimethylamino-2-propoxo"}, "about": "Each species is calculated as one uncharged molecule in vacuum, in its lowest form found, whatever its form in a real solid, liquid or vapour. Molecules are chosen to fill series, and some have never been made.", "series": ["Loss of dmap from M(dmap)3 as a radical, in the gas", "Loss of X from RuX3 as a radical, in the gas"], "method": {"program": "The DFT code, in Gaussian basis sets, with all electrons and scalar relativity (X2C).", "structures": "Shapes, conformers and spins were searched with the learned potential OrbMol-v2. The lowest few of each spin were then relaxed in PBE0-D3(BJ), which also gave the harmonic vibrations. That used x2c-TZVPPall on C and H, and the energies' basis on other atoms.", "energies": "Single points on those structures, each with a search for lower electronic states, in x2c-TZVPPall (quadruple zeta from K on) with added diffuse functions, and with no counterpoise correction. Open shells are unrestricted, and so is a singlet where that lowers it. Each species has the spin that is lowest in ωB97M-V, which is the main method. ωB97M(2) is a double hybrid. Its second-order term can fail badly for a partly filled d shell, above all in the first row.", "thermal_terms": "An ideal gas at 1 bar, of rigid rotors with PBE0-D3(BJ)'s unscaled harmonic vibrations. The entropy of modes under about 100 cm⁻¹ is damped by Grimme's formula. Only one conformer counts, so entropies and free energies of floppy molecules are rough. All the methods share these terms, and the spin–orbit shift.", "charges_and_bond_orders": "Intrinsic charges and spin populations come from the DFT code's own form of intrinsic atomic orbitals, and bond orders are Wiberg–Mayer indices in similar orbitals.", "spin_orbit_coupling": "Its shift is that of self-consistent two-component PBE0, in a triple-zeta basis with spin–orbit core potentials on heavy atoms. A light degenerate radical has its first-order lowering instead, and a free F, Cl or Br atom has its hydride's shift plus that lowering (an atom's from the DFT code's built-in PBE atom)."}, "check_against_measurements": "This reaction counts as unchecked, as the check had too few cases like it. On 30 measured transition metals' bond enthalpies (nearly all to F, Cl or methyl, and none of them to Zr or Hf), ωB97M-V is off by a mean of 18 kJ/mol (4.8%), and passes the marks that were set beforehand.", "check_of_the_search": "Of 139 random reactions that were searched again, with 2.5 times the effort and other random starts, 0 of 263 species and 2 of 32 saddles came out over 4 kJ/mol lower. The largest fall in a barrier was 41 kJ/mol (13%). The reaction enthalpies moved by a mean of 0.1 kJ/mol (0.04%). That leaves out 1 whose repeat hadn't ended.", "doubts": ["Some of these results are doubtful; see the notes after them."], "products_less_reactants": {"enthalpy_at_298_K_kJ_per_mol": {"ωB97M-V": 276.4, "PBE0-D3(BJ)": 240.6, "r²SCAN-D4": 250.9, "ωB97M(2)": 300.6}, "agreement": "The 4 values agree on its sign. They span 60 kJ/mol, or 22% of ωB97M-V's.", "its_parts_kJ_per_mol": {"ωB97M-V electronic energy": 294.0, "spin–orbit shift": -0.7, "PBE0-D3(BJ) zero-point energy": -21.6, "heating to 298 K": 4.7}, "PBE0-D3(BJ)_entropy_at_298_K_J_per_mol_K": 252, "ωB97M-V_Gibbs_energy_at_1_bar_kJ_per_mol": {"298 K": 201, "500 K": 151, "700 K": 101}, "D3(BJ)_dispersion's_part_of_PBE0's_value_kJ_per_mol": 46.6}, "the_broken_bond_in_PBE0-D3(BJ)": {"ligand": "dmap", "binds": "by 2 of its 2 possible donor atoms", "distances_Å": {"Ru–O": 2.022, "Ru–N": 2.3}, "sum_of_those_bonds'_orders": 0.79, "ligand's_intrinsic_charge_e": -0.44, "ligand's_Bader_charge_e": -0.55, "electronic_energy_to_part_the_unrelaxed_fragments_kJ_per_mol": 478, "their_relaxation_afterwards_kJ_per_mol": {"the rest": -179, "the ligand": -41}}, "ceilings_on_the_rate": {"method": "A rough ceiling, as no path was searched: the equilibrium constant, times the rate at which the two products would rejoin if every collision of hard spheres 5 Å across did so, and at most kT/h. A barrier to rejoining, a change of spin or the need to line up makes the real rate lower, perhaps by powers of ten. It's the forward rate alone, in the high-pressure limit, so a small molecule at a reactor's pressure can be far slower, and a surface far faster. The rates aren't checked against measurements, and an error of 10 kJ/mol changes one 8-fold at 300 °C. The methods share their entropies, whose error can be tenfold too, and isn't in the spread.", "200 °C": {"log10_of_the_rate_per_s": {"ωB97M-V": -7.7, "PBE0-D3(BJ)": -3.8, "r²SCAN-D4": -4.9, "ωB97M(2)": -10.4}, "spread_across_methods_in_powers_of_ten": 6.6, "in_ωB97M-V": {"set_by": "the products' parting", "ΔH_kJ_per_mol": 276, "log10_of_the_prefactor_of_exp(−ΔH/RT)_per_s": 22.7}}, "300 °C": {"log10_of_the_rate_per_s": {"ωB97M-V": -2.5, "PBE0-D3(BJ)": 0.8, "r²SCAN-D4": -0.2, "ωB97M(2)": -4.7}, "spread_across_methods_in_powers_of_ten": 5.5, "in_ωB97M-V": {"set_by": "the products' parting", "ΔH_kJ_per_mol": 275, "log10_of_the_prefactor_of_exp(−ΔH/RT)_per_s": 22.6}}, "400 °C": {"log10_of_the_rate_per_s": {"ωB97M-V": 1.2, "PBE0-D3(BJ)": 4.0, "r²SCAN-D4": 3.2, "ωB97M(2)": -0.7}, "spread_across_methods_in_powers_of_ten": 4.7, "in_ωB97M-V": {"set_by": "the products' parting", "ΔH_kJ_per_mol": 274, "log10_of_the_prefactor_of_exp(−ΔH/RT)_per_s": 22.4}}}, "species": [{"species": "Ru(dmap)3", "name": "tris(1-dimethylamino-2-propoxo)ruthenium", "formula": "C15H36N3O3Ru", "spin": "doublet", "⟨S²⟩_in_ωB97M-V": 0.753, "spins_tried": ["doublet", "quartet", "sextet"], "starts_relaxed": {"by the learned potential": 46, "by DFT, until clearly higher": 8}, "in_PBE0-D3(BJ)": {"bonds_to_the_centre": [{"ligand": "dmap", "count": 1, "binds": "by 2 of its 2 possible donor atoms", "distances_Å": {"Ru–O": 2.022, "Ru–N": 2.3}, "sum_of_those_bonds'_orders": 0.79, "ligand's_intrinsic_charge_e": -0.44}, {"ligand": "dmap", "count": 1, "binds": "by 2 of its 2 possible donor atoms", "distances_Å": {"Ru–O": 1.977, "Ru–N": 2.188}, "sum_of_those_bonds'_orders": 0.99, "ligand's_intrinsic_charge_e": -0.31}, {"ligand": "dmap", "count": 1, "binds": "by 2 of its 2 possible donor atoms", "distances_Å": {"Ru–O": 1.952, "Ru–N": 2.276}, "sum_of_those_bonds'_orders": 0.98, "ligand's_intrinsic_charge_e": -0.31}], "angles_degrees": {"N–Ru–N": [97, 99, 164], "N–Ru–O": [79, 81, 83, 89, 91, 94, 95, 180], "O–Ru–O": [91, 101, 166]}, "centre's_charge_e": {"intrinsic": 1.06, "Bader": 1.43}, "centre's_intrinsic_spin_population": 0.81, "dipole_moment_D": 3.1, "highest_filled_level_eV": -4.47, "orbital_gap_eV": 3.74, "zero_point_energy_kJ_per_mol": 1371.7, "entropy_at_298_K_J_per_mol_K": 698, "strongest_harmonic_infrared_bands_[cm⁻¹,km/mol]": [[966, 115], [1175, 133], [3016, 379], [3030, 140], [3040, 136]], "atoms_Å": "Ru 0.000 0.000 0.000; O -0.836 -0.663 1.717; C -0.266 -1.807 2.231; C -1.152 -2.408 3.309; C -0.041 -2.815 1.108; N 0.716 -2.186 0.009; C 2.147 -2.267 0.294; C 0.541 -2.916 -1.247; H 0.721 -1.612 2.696; H -2.127 -2.671 2.890; H -0.707 -3.303 3.753; H -1.315 -1.673 4.098; H -1.015 -3.114 0.722; H 0.478 -3.720 1.454; H 2.470 -3.316 0.325; H 2.366 -1.817 1.254; H 2.696 -1.754 -0.492; H -0.508 -3.022 -1.494; H 1.036 -2.360 -2.043; H 0.976 -3.921 -1.172; O 0.743 0.206 -1.820; C -0.259 0.505 -2.739; C 0.257 0.353 -4.158; C -1.455 -0.407 -2.500; N -1.870 -0.348 -1.081; C -2.641 -1.531 -0.699; C -2.795 0.786 -0.895; H -0.592 1.547 -2.598; H 1.128 0.993 -4.300; H -0.499 0.629 -4.896; H 0.565 -0.680 -4.342; H -2.304 -0.155 -3.148; H -1.154 -1.431 -2.727; H -2.842 -1.478 0.369; H -3.585 -1.568 -1.256; H -2.091 -2.441 -0.910; H -2.999 0.905 0.166; H -2.347 1.703 -1.254; H -3.726 0.575 -1.435; O -0.603 1.856 -0.002; C 0.417 2.785 0.107; C -0.160 4.168 0.341; C 1.281 2.345 1.254; N 1.784 0.968 1.031; C 2.938 1.030 0.127; C 2.224 0.511 2.352; H 1.020 2.811 -0.819; H 0.626 4.925 0.404; H -0.741 4.183 1.266; H -0.826 4.432 -0.481; H 0.646 2.321 2.143; H 2.133 3.011 1.445; H 2.601 1.284 -0.876; H 3.666 1.768 0.486; H 3.424 0.059 0.088; H 2.889 1.257 2.804; H 1.352 0.375 2.988; H 2.777 -0.422 2.285"}}, {"species": "Ru(dmap)2", "name": "bis(1-dimethylamino-2-propoxo)ruthenium", "formula": "C10H24N2O2Ru", "spin": "triplet", "⟨S²⟩_in_ωB97M-V": 2.006, "spins_tried": ["singlet", "triplet", "quintet"], "electronic_energies_of_other_low_spins_over_this_one_kJ_per_mol": {"broken-symmetry singlet (a mixture of spins, with ⟨S²⟩ = 0.57 in ωB97M-V)": {"ωB97M-V": 9.1, "PBE0-D3(BJ)": 11.0, "r²SCAN-D4": 3.3, "ωB97M(2)": -0.4}}, "starts_relaxed": {"by the learned potential": 74, "by DFT, until clearly higher": 4}, "in_PBE0-D3(BJ)": {"bonds_to_the_centre": [{"ligand": "dmap", "count": 2, "binds": "by 2 of its 2 possible donor atoms", "distances_Å": {"Ru–O": 1.967, "Ru–N": 2.126}, "sum_of_those_bonds'_orders": 0.98, "ligand's_intrinsic_charge_e": -0.37}], "angles_degrees": {"N–Ru–N": [180], "N–Ru–O": [83, 97], "O–Ru–O": [177]}, "centre's_charge_e": {"intrinsic": 0.74, "Bader": 1.04}, "centre's_intrinsic_spin_population": 1.8, "dipole_moment_D": 0.19, "highest_filled_level_eV": -4.48, "orbital_gap_eV": 3.33, "zero_point_energy_kJ_per_mol": 908.5, "entropy_at_298_K_J_per_mol_K": 566, "strongest_harmonic_infrared_bands_[cm⁻¹,km/mol]": [[638, 209], [1123, 146], [1170, 140], [2910, 159], [3009, 319]], "atoms_Å": "Ru 0.000 0.000 0.000; O -1.479 -0.962 0.870; C -2.751 -0.473 0.595; C -3.710 -0.773 1.732; C -2.663 1.027 0.348; N -1.555 1.327 -0.582; C -1.129 2.721 -0.463; C -1.939 1.060 -1.970; H -3.153 -0.954 -0.316; H -3.749 -1.849 1.901; H -3.359 -0.298 2.651; H -4.722 -0.419 1.517; H -3.606 1.450 -0.028; H -2.421 1.512 1.296; H -0.841 2.921 0.569; H -0.260 2.878 -1.100; H -1.935 3.407 -0.752; H -2.265 0.026 -2.070; H -1.074 1.220 -2.612; H -2.754 1.725 -2.285; O 1.462 0.901 -0.960; C 2.679 0.229 -0.959; C 3.839 1.199 -1.093; C 2.799 -0.579 0.326; N 1.553 -1.335 0.571; C 1.432 -1.709 1.979; C 1.495 -2.543 -0.254; H 2.727 -0.469 -1.816; H 3.839 1.897 -0.253; H 4.801 0.681 -1.123; H 3.728 1.775 -2.012; H 3.665 -1.255 0.322; H 2.911 0.123 1.156; H 2.241 -2.389 2.278; H 0.467 -2.189 2.134; H 1.475 -0.811 2.595; H 1.590 -2.277 -1.305; H 0.532 -3.028 -0.100; H 2.301 -3.239 0.015"}}, {"species": "dmap", "name": "1-dimethylamino-2-propoxyl radical", "formula": "C5H12NO", "smiles": "C[C@H]([O])CN(C)C", "spin": "doublet", "⟨S²⟩_in_ωB97M-V": 0.758}], "notes_on_the_results": {"doubts": ["In ωB97M-V the broken-symmetry singlet (a mixture of spins, with ⟨S²⟩ = 0.57 in ωB97M-V) of Ru(dmap)2 is only 9 kJ/mol higher, which is too little to be sure of its spin."]}, "run_times": ["search over shapes, conformers and spins, with the learned potential OrbMol-v2, 3 runs (19 to 58 atoms): 47 to 1,424 s each on 4 vCPUs (AMD EPYC).", "PBE0-D3(BJ) relaxations and vibrations, in the DFT code (58 atoms): 3,848 s on 32 vCPUs (AMD EPYC).", "single points in four functionals, with PBE0's charges and bond orders, in the DFT code (58 atoms): 860 s on 32 vCPUs (AMD EPYC).", "PBE0-D3(BJ) relaxations and vibrations, in the DFT code (39 atoms): 2,184 s on 16 vCPUs (AMD EPYC).", "single points in four functionals, with PBE0's charges and bond orders, in the DFT code, 2 runs (39 atoms): 629 to 874 s each on 16 vCPUs (AMD EPYC).", "PBE0-D3(BJ) relaxations and vibrations, in the DFT code (19 atoms): 68 s on 8 vCPUs (AMD EPYC).", "single points in four functionals, with PBE0's charges and bond orders, in the DFT code (19 atoms): 81 s on 8 vCPUs (AMD EPYC).", "PBE0 single points without and with spin–orbit coupling, in the DFT code, 2 runs (39 to 58 atoms): 279 to 842 s each on 16 vCPUs (AMD EPYC).", "PBE0 single points without and with spin–orbit coupling, in the DFT code (19 atoms): 89 s on 4 vCPUs (AMD EPYC).", "PBE0-D3(BJ) single points of the two unrelaxed fragments, in the DFT code (39 atoms): 59 s on 16 vCPUs (AMD EPYC)."]}